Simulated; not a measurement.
{"formula": "IrSbS", "space_group": "P2_13", "property": "vacancy", "of": {"defect": "Sb vacancy", "charge": 0}, "method": {"name": "r²SCAN supercell, relaxed in a fixed cell", "program": "dft", "known_error": "In 25 pure metals the vacancy's energy was 0.3 eV from the measured one on average and up to 1.1 eV off, and five vacancies other than O's in compounds with a gap were 0.2 to 1.1 eV too low; no alloy or metallic compound was checked, and of magnetic compounds only two oxides, whose O vacancies were 0.3 and 0.9 eV too high."}, "notes": ["It is in a supercell of 72 atoms that repeats every 10.5 Å.", "In the compound the chemical potential of Sb is at most its element's, and wherever it is lower, the vacancy costs less by as much.", "Only the neutral defect was calculated, though in a crystal with a gap a charged one may cost less.", "The values leave out spin–orbit coupling.", "The remaining notes are on the crystal's structure and ground state.", "The gap in r²SCAN is typically 20 to 30% too narrow, by our tests.", "With spin–orbit coupling a gap in r²SCAN is usually too narrow, so it needn't be nearer the real one than the gap without."], "values": {"formation_energy_with_its_atom_put_in_its_element_eV": 4.81, "the_same_with_no_atom_moved_eV": 5.17, "element_as": "rhombohedral Sb (space group R-3m)", "change_of_net_moment_muB": 1.0}, "structure": {"cell": {"a": 6.073}, "sites": [["Ir", "4a", 0.0119, 0.0119, 0.0119], ["Sb", "4a", 0.3779, 0.3779, 0.3779], ["S", "4a", 0.6164, 0.6164, 0.6164]], "relaxed_in": "r²SCAN", "starting_structure": "a calculated one from the Materials Project"}, "ground_state": {"method": "r²SCAN", "program": "dft", "energy_above_hull_meV_per_atom": 0, "magnetic_order": "none"}, "notes_on_the_results": {"notes": ["Relaxing moves the nearest atoms: 1 S by 0.16 Å inwards; 3 Ir by 0.10 Å outwards.", "The crystal's gap in r²SCAN is 1.72 eV, and the vacancy leaves 1.0 electrons in it, about 0.5 eV above the valence band, and 5.0 empty states in it, about 1.0 eV above the valence band (from 0.8 to 1.4 eV in this cell). Further filled levels lie up to about 0.1 eV above the valence band.", "A learned potential (PET-OMat) gave DFT its first guess, and found no other low minimum by pushing the atoms around this vacancy."]}, "run_times": {"this_property": ["The learned potential PET-OMat, relaxations of a supercell with a vacancy (71 atoms, 1 defect position): 35 s on 16 vCPUs (AMD EPYC).", "r²SCAN relaxation in a fixed cell, 3 runs (4 k-points): from 21 s (72 atoms, 4 steps) to 58 s (71 atoms, spin-polarised, 4 steps) on 16 vCPUs (AMD EPYC), summing to 1.7 min.", "r²SCAN single point, 4 runs (71 atoms, spin-polarised): from 36 s (4 k-points) to 2.0 min (16 k-points) on 16 vCPUs (AMD EPYC), summing to 3.8 min.", "r²SCAN single point, 2 runs (12 atoms): 9 s (24 k-points) and 19 s (96 k-points) on 4 vCPUs (AMD EPYC).", "Together these used 99 vCPU-minutes.", "Its runs, timed or not, include those on the perfect crystal, but not any shared ones behind its element's energy."]}}